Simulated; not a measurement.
{"formula": "Rb2NaHoF6", "space_group": "Fm-3m", "property": "lattice thermal conductivity", "of": {"temperature_K": 300}, "method": {"name": "harmonic phonons by finite displacements in r²SCAN", "program": "Our DFT code for the forces and phonopy 4.13 for the interpolation, with our own scripts for the force constants and sums", "known_error": "In our tests of r²SCAN, 11 of 136 crystals with a measured structure had an imaginary mode, and in 7 crystals whose lowest mode was at 20i to 73i cm⁻¹, VASP's lay within 9 cm⁻¹ of it."}, "notes": ["Our tests of these vibrations against measurement had no crystal with a partly filled 4f shell in the core.", "The remaining notes are on the crystal's structure and ground state.", "Ho is calculated as trivalent, with its 4f electrons held in the core, so their moment and levels are left out. Its PAW file is pslibrary's, regenerated with an added f projector that was set by agreement with VASP.", "The gap in r²SCAN is usually too narrow, but the 4f levels that are left out, above all Pr's and Tb's, can really lie inside a wide gap, and make the real one narrower still."], "caution": "Some of these results are doubtful; see the notes after them.", "structure": {"cell": {"a": 8.804}, "sites": [["Rb", "8c", 0.25, 0.25, 0.25], ["Na", "4a", 0, 0, 0], ["Ho", "4b", 0.5, 0.5, 0.5], ["F", "24e", 0.2562, 0, 0]], "relaxed_in": "r²SCAN", "starting_structure": "a calculated one from the Materials Project"}, "values": {"conductivity_W_per_m_K": null}, "ground_state": {"method": "r²SCAN", "program": "our DFT code", "energy_above_hull_meV_per_atom": 0, "magnetic_order_without_4f_moments": "none"}, "notes_on_the_results": {"notes": ["No conductivity was calculated, since the Boltzmann equation needs every phonon to be real.", "There are imaginary modes at 3 of the 8 wavevectors that were calculated. The lowest calculated mode is 37i cm⁻¹ at Γ. It has 100% of its kinetic energy on F. F moves furthest. So the crystal would distort at 0 K, unless zero-point motion prevents it. Heat can make such a structure stable, which harmonic phonons can't show."]}, "run_times": {"this_property": ["Our DFT code, r²SCAN single point, 13 runs: from 11 s (10 atoms, 4×4×4 k-mesh) to 40 s (20 atoms, 32 k-points) on 4 vCPUs (Intel Xeon), summing to 5.9 min.", "Our DFT code, r²SCAN single point, 25 runs (40 atoms, 16 k-points): 15 to 39 s each on 16 vCPUs (Intel Xeon), summing to 11 min.", "Our DFT code, r²SCAN DFPT permittivity and Born charges with their ground state (10 atoms, 4×4×4 k-mesh): 48 s on 4 vCPUs (Intel Xeon).", "phonopy, phonon spectrum and thermal properties from given force constants (10 atoms): 2 s on 4 vCPUs (Intel Xeon).", "phonopy, phonon density of states from given force constants (10 atoms): 3 s on 4 vCPUs (Intel Xeon).", "Together these used 3.3 vCPU-hours."]}}